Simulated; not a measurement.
{"formula": "BaMnPuSe4", "space_group": "P2_1/m", "property": "Bader charges", "method": {"name": "r²SCAN+rVV10, with Bader's analysis of the density", "program": "our DFT code", "known_error": "In our tests on over 100 crystals, our DFT code's and VASP's mean charges of an element differed by 0.01 e in the median, and by about 0.3 e at most, in perchlorates, where our DFT code's match a calculation with all the electrons."}, "notes": ["Sites are numbered by element in the order of the structure's list, and are given only where an element's atoms differ by 0.05 e or more.", "A Bader charge is not an oxidation state: in a salt it's usually smaller, and in an alloy it also counts how the atoms share the space.", "Our own script averages the atoms' charges, and gives any maximum of the density on a bond between two like atoms of a non-metal or metalloid to those atoms.", "The values leave out spin–orbit coupling.", "The remaining notes are on the crystal's structure and ground state.", "A partly filled 5f shell has several states in r²SCAN, and a calculation can end in one that is up to 0.1 eV per atom above the lowest, with another gap and another ranking of the magnetic orders.", "r²SCAN puts the filled 5f levels of plutonium too high and the empty ones too low, so the real gap may be much wider than r²SCAN's.", "With spin–orbit coupling a gap in r²SCAN+rVV10 is usually too narrow, so it needn't be nearer the real one than the gap without.", "r²SCAN+rVV10 can choose the wrong magnetic order, or give one to a crystal that really has none."], "caution": "The crystal's structure or ground state is in some doubt; see the notes after the results.", "structure": {"cell": {"a": 7.173, "b": 6.145, "c": 8.994, "beta": 107.8}, "sites": [["Ba", "2e", 0.2394, 0.25, 0.4394], ["Mn", "2e", 0.7429, 0.25, 0.8183], ["Pu", "2e", 0.2427, 0.25, 0.9374], ["Se", "2e", 0.9311, 0.25, 0.6336], ["Se", "2e", 0.9312, 0.25, 0.0918], ["Se", "4f", 0.4809, 0.5142, 0.774]], "relaxed_in": "r²SCAN+rVV10", "starting_structure": "a calculated one from the Alexandria database"}, "values": {"mean_charges_e": {"Ba": 1.46, "Mn": 1.01, "Pu": 1.75, "Se": -1.05}, "charges_of_unlike_sites_e": {"Se1": -1.21, "Se2": -1.15, "Se3": -0.93}, "mean_basin_volumes_Å3": {"Ba": 26.9, "Mn": 13.0, "Pu": 21.4, "Se": 31.8}}, "ground_state": {"method": "r²SCAN+rVV10", "program": "our DFT code", "energy_above_hull_meV_per_atom": 58, "magnetic_order": "antiferromagnetic"}, "notes_on_the_results": {"notes": ["The remaining notes are on the crystal's structure and ground state.", "The ground state's moments on plutonium are the spins alone, without the orbital moments that spin–orbit coupling brings. The real moments on plutonium, and their order, may be quite different, or they may vanish.", "In its magnetic order, a distortion shifts atoms by up to 0.02 Å, which is averaged out in the structure that is given.", "The ground state's band edges weren't searched for again with spin–orbit coupling, so its gap with that may be too wide."]}, "run_times": {"this_property": ["Our DFT code, r²SCAN+rVV10 single point with Bader charges (28 atoms, 144 k-points, spin-polarised): 36 min on 16 vCPUs (Intel Xeon)."]}}